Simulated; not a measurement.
{"material": "Rh(111) on In₂O₃(01−12) (corundum structure)", "family": "metal films on oxides and halides", "design": {"metal": "Rh(111)", "substrate": "rh-In2O3(01-12)"}, "interface": "Rh(111) on In₂O₃(01−12) (corundum structure)", "metal_structure": "fcc", "model": "A clean film on a clean face, at 0 K. It is strained to a common cell with at least six of its atoms to a layer, and never to a smaller one or a multiple of that, even where the two lattices match, so it usually meets the face at many different sites. The work of adhesion is the work to part them, or twice the metal's surface energy if that is less. The contact angle follows from it by the Young–Dupré equation.", "method": "r²SCAN+rVV10 with PAW at 450 eV, in the DFT code. The learned potential PET-MAD searched for the face's reconstruction and the film's placing, and DFT relaxed the lowest that it found, with the ceramic's lower half held and the film's outer layers rigid. There is no dipole correction. Each material's crystal and surface energy, and an insulator's band edges, were calculated once beforehand, and aren't among this design's timed runs.", "check_against_measurements": {"summary": "The work of adhesion was compared with published wetting, mostly read at second hand (Harding 1970, Ogino 1973, Li 1992, Gladkikh 2015, and others). Nearly all is of liquid drops, whose works were divided by 0.78, the median ratio of the liquids' measured tensions to the calculated surface energies. On 46 pairs, changes were 0.73 J/m² off, against 0.84 for predicting none, but changes of substrate alone were no better than predicting none, and Fe, Co and Ni on silica came out about 1 J/m² too low. So the least change is supported only for a change of metal. A single contact angle, fitted to all pairs, does better, at 0.60. Pairs that reacted in the laboratory were left out, though some are allowed here, such as Ti on MgO. The angle was not scored, and the height and the barrier are unchecked. Three pairs that were found later, on Y₂O₃ and BaTiO₃, were missed by 0.4 to 0.6 J/m², and leave those figures nearly as they are. Only 16 of the listed crystals were compared, so the rest are unchecked, as are films of Sb, Bi and compounds.", "properties": {"work of adhesion": {"bar": "missed, with an error in a change of 0.73 J/m² where at most 0.45 was allowed, and 73% of signs right where 80% were needed", "least_change_taken_as_resolved": "0.8 J/m²"}}, "failed": {"a work of adhesion's change between two substrates": "an error in a change of 0.68 J/m², against a bar of 0.45 and 0.60 for predicting no change"}}, "warnings": ["A barrier below about 1 eV may be no barrier at all, since r²SCAN's Fermi level stops near its own conduction edge, which lies up to 0.8 eV below HSE06's."], "caution": "Some of these results are doubtful; see the notes after them.", "work_of_adhesion_J_per_m2": 2.02, "work_to_part_J_per_m2": 2.02, "work_to_part_before_sides_relax_J_per_m2": 2.59, "work_to_part_by_PET_MAD_J_per_m2": 1.49, "given_back_as_sides_relax_J_per_m2": {"film": 0.13, "ceramic": 0.44}, "contact_angle_degrees": 104, "metal_surface_energy_J_per_m2": 2.67, "ceramic_surface_energy_mean_of_both_faces_J_per_m2": 1.52, "first_layer_above_highest_ceramic_atom_angstrom": 1.89, "first_layer_to_nearest_ceramic_atom": {"Rh–O": {"least_angstrom": 2.11, "mean_angstrom": 2.66, "film_atoms": 15, "film_atoms_near_the_least": 7, "near_means_within_angstrom": 0.35}, "Rh–In": {"least_angstrom": 2.59, "mean_angstrom": 2.89, "film_atoms": 15, "film_atoms_near_the_least": 8, "near_means_within_angstrom": 0.35}}, "in_the_top_angstrom_of_a_cell_of_the_bare_face": "2 O and 2 In", "area_angstrom2": 95.3, "film_principal_strains": [0.0435, -0.0202], "angle_as_laid_between_film_shortest_in_plane_bond_and_face_shortest_repeat_degrees": 16.7, "k_mesh": [3, 2, 1], "electron_barrier_with_HSE06_edges_eV": 0.1, "ceramic_HSE06_gap_on_its_mesh_eV": 2.8, "barrier_range_over_the_middle_atoms_eV": 0.27, "barrier_definition": "The bulk's HSE06 conduction edge, lined up on the electrostatic potential at the slab's middle atoms, less the slab's r²SCAN+rVV10 Fermi level. The range is the span of those atoms' line-ups. That span is between single sites of a thin, relaxed slab, and isn't the mean's error. In 173 test designs the innermost atoms alone moved the mean by at most about 0.25 eV.", "bulk_HSE06_and_r2SCAN_edges_seconds_on_16_CPUs": 55, "structure_relaxed_by_PET_MAD": {"cell_angstrom": [[5.497, 5.778, 0.0], [-10.995, 5.778, 0.0], [0.0, 0.0, 29.913]], "elements": ["O", "O", "O", "O", "O", "O", "In", "In", "In", "In", "In", "In", "O", "O", "O", "O", "O", "O", "In", "In", "In", "In", "In", "In", "O", "O", "O", "O", "O", "O", "O", "O", "O", "O", "O", "O", "In", "In", "In", "In", "In", "In", "O", "O", "O", "O", "O", "O", "In", "In", "In", "In", "In", "In", "O", "O", "O", "O", "O", "O", "O", "O", "O", "O", "O", "O", "In", "In", "In", "In", "In", "In", "O", "O", "O", "O", "O", "O", "In", "In", "In", "In", "In", "In", "O", "O", "O", "O", "O", "O", "Rh", "Rh", "Rh", "Rh", "Rh", "Rh", "Rh", "Rh", "Rh", "Rh", "Rh", "Rh", "Rh", "Rh", "Rh", "Rh", "Rh", "Rh", "Rh", "Rh", "Rh", "Rh", "Rh", "Rh", "Rh", "Rh", "Rh", "Rh", "Rh", "Rh", "Rh", "Rh", "Rh", "Rh", "Rh", "Rh", "Rh", "Rh", "Rh", "Rh", "Rh", "Rh", "Rh", "Rh", "Rh", "Rh", "Rh", "Rh", "Rh", "Rh", "Rh", "Rh", "Rh", "Rh", "Rh", "Rh", "Rh", "Rh", "Rh", "Rh"], "positions_angstrom": [[-3.57, 10.492, 5.5], [1.928, 4.714, 5.5], [-3.57, 4.714, 5.5], [-4.679, 7.603, 5.5], [0.818, 1.825, 5.5], [0.818, 7.603, 5.5], [-2.872, 6.669, 5.866], [-8.369, 6.669, 5.866], [2.625, 6.669, 5.866], [-5.377, 9.558, 5.866], [0.12, 3.78, 5.866], [-5.377, 3.78, 5.866], [-6.613, 5.388, 6.536], [4.381, 5.388, 6.536], [-1.116, 5.388, 6.536], [-1.636, 8.277, 6.536], [-7.133, 8.277, 6.536], [-1.636, 2.499, 6.536], [-2.733, 9.87, 7.462], [2.764, 4.092, 7.462], [-2.733, 4.092, 7.462], [-5.516, 6.981, 7.462], [-0.019, 1.202, 7.462], [-0.019, 6.981, 7.462], [-3.573, 6.176, 7.88], [-9.07, 6.176, 7.88], [1.924, 6.176, 7.88], [-4.676, 9.066, 7.88], [0.821, 3.287, 7.88], [-4.676, 3.287, 7.88], [-0.824, 7.212, 9.427], [-6.321, 7.212, 9.427], [-0.824, 1.434, 9.427], [-7.424, 4.324, 9.427], [3.571, 4.324, 9.427], [-1.926, 4.324, 9.427], [-5.497, 9.282, 9.801], [0.0, 3.504, 9.801], [-5.497, 3.504, 9.801], [-2.75, 6.393, 9.801], [-8.248, 6.393, 9.801], [2.747, 6.393, 9.801], [-3.868, 7.982, 10.639], [1.629, 2.204, 10.639], [-3.868, 2.204, 10.639], [-4.378, 10.871, 10.639], [1.12, 5.093, 10.639], [-4.378, 5.093, 10.639], [-5.504, 6.672, 11.468], [0.004, 0.91, 11.472], [-0.004, 6.676, 11.478], [-2.751, 9.568, 11.478], [2.756, 3.788, 11.464], [-2.752, 3.79, 11.478], [-0.824, 8.732, 11.83], [-6.313, 8.733, 11.82], [-0.818, 2.974, 11.823], [-1.933, 5.846, 11.836], [-7.439, 5.849, 11.825], [3.578, 5.855, 11.812], [-3.558, 9.796, 13.48], [1.967, 4.036, 13.441], [-3.554, 3.981, 13.475], [-4.706, 6.868, 13.452], [0.787, 1.166, 13.457], [0.803, 6.898, 13.484], [-2.775, 6.077, 13.776], [-8.286, 6.118, 13.752], [2.766, 6.108, 13.738], [-5.473, 8.958, 13.755], [0.015, 3.254, 13.75], [-5.504, 3.198, 13.767], [-6.665, 4.777, 14.584], [4.426, 4.787, 14.598], [-1.153, 4.799, 14.633], [-1.643, 7.653, 14.634], [-7.108, 7.679, 14.588], [-1.618, 1.926, 14.595], [-2.722, 9.296, 15.495], [2.822, 3.528, 15.46], [-2.74, 3.476, 15.524], [-5.568, 6.356, 15.48], [-0.046, 0.67, 15.491], [-0.006, 6.374, 15.489], [-9.082, 5.666, 15.831], [2.061, 5.6, 15.797], [-3.657, 5.429, 15.847], [-4.632, 8.319, 15.823], [0.832, 2.789, 15.801], [-4.81, 2.696, 15.895], [-5.557, 10.358, 17.922], [-3.621, 12.19, 17.83], [-6.315, 13.017, 17.97], [-8.837, 13.767, 17.959], [-11.317, 14.612, 17.75], [-2.892, 9.618, 18.076], [-1.874, 14.211, 17.926], [-4.493, 14.851, 17.834], [-6.975, 15.748, 17.951], [-9.518, 16.633, 17.89], [-1.101, 11.53, 17.938], [-8.193, 11.148, 17.766], [-10.695, 11.888, 18.07], [-7.697, 18.503, 17.92], [0.706, 13.586, 17.866], [-4.478, 9.215, 20.117], [-2.63, 11.164, 20.136], [-5.204, 11.881, 20.057], [-7.804, 12.636, 20.072], [-10.334, 13.456, 20.127], [-12.838, 14.202, 20.057], [-0.773, 13.051, 20.073], [-3.378, 13.776, 20.026], [-5.95, 14.58, 20.093], [-8.5, 15.372, 20.055], [-11.033, 16.137, 20.032], [-7.068, 9.997, 20.026], [-4.099, 16.41, 20.058], [-6.683, 17.303, 20.119], [-9.245, 18.107, 20.056], [-3.409, 8.039, 22.226], [-1.576, 9.965, 22.226], [-4.142, 10.736, 22.226], [-6.707, 11.506, 22.226], [-9.273, 12.277, 22.226], [-11.838, 13.047, 22.226], [0.256, 11.891, 22.226], [-2.309, 12.662, 22.226], [-4.875, 13.432, 22.226], [-7.44, 14.203, 22.226], [-10.006, 14.973, 22.226], [-0.477, 14.588, 22.226], [-3.042, 15.358, 22.226], [-5.608, 16.129, 22.226], [-8.173, 16.899, 22.226], [-5.608, 10.351, 24.413], [-3.775, 12.277, 24.413], [-6.341, 13.047, 24.413], [-8.906, 13.818, 24.413], [-11.472, 14.588, 24.413], [-3.042, 9.58, 24.413], [-1.943, 14.203, 24.413], [-4.508, 14.973, 24.413], [-7.074, 15.744, 24.413], [-9.639, 16.514, 24.413], [-1.21, 11.506, 24.413], [-8.173, 11.121, 24.413], [-10.738, 11.891, 24.413], [-7.807, 18.44, 24.413], [0.622, 13.432, 24.413]]}, "structure_relaxed_by_DFT": {"cell_angstrom": [[5.497, 5.778, 0.0], [-10.995, 5.778, 0.0], [0.0, 0.0, 29.913]], "elements": ["O", "O", "O", "O", "O", "O", "In", "In", "In", "In", "In", "In", "O", "O", "O", "O", "O", "O", "In", "In", "In", "In", "In", "In", "O", "O", "O", "O", "O", "O", "O", "O", "O", "O", "O", "O", "In", "In", "In", "In", "In", "In", "O", "O", "O", "O", "O", "O", "In", "In", "In", "In", "In", "In", "O", "O", "O", "O", "O", "O", "O", "O", "O", "O", "O", "O", "In", "In", "In", "In", "In", "In", "O", "O", "O", "O", "O", "O", "In", "In", "In", "In", "In", "In", "O", "O", "O", "O", "O", "O", "Rh", "Rh", "Rh", "Rh", "Rh", "Rh", "Rh", "Rh", "Rh", "Rh", "Rh", "Rh", "Rh", "Rh", "Rh", "Rh", "Rh", "Rh", "Rh", "Rh", "Rh", "Rh", "Rh", "Rh", "Rh", "Rh", "Rh", "Rh", "Rh", "Rh", "Rh", "Rh", "Rh", "Rh", "Rh", "Rh", "Rh", "Rh", "Rh", "Rh", "Rh", "Rh", "Rh", "Rh", "Rh", "Rh", "Rh", "Rh", "Rh", "Rh", "Rh", "Rh", "Rh", "Rh", "Rh", "Rh", "Rh", "Rh", "Rh", "Rh"], "positions_angstrom": [[-3.57, 10.492, 5.5], [1.928, 4.714, 5.5], [-3.57, 4.714, 5.5], [-4.679, 7.603, 5.5], [0.818, 1.825, 5.5], [0.818, 7.603, 5.5], [-2.872, 6.669, 5.866], [-8.369, 6.669, 5.866], [2.625, 6.669, 5.866], [-5.377, 9.558, 5.866], [0.12, 3.78, 5.866], [-5.377, 3.78, 5.866], [-6.613, 5.388, 6.536], [4.381, 5.388, 6.536], [-1.116, 5.388, 6.536], [-1.636, 8.277, 6.536], [-7.133, 8.277, 6.536], [-1.636, 2.499, 6.536], [-2.733, 9.87, 7.462], [2.764, 4.092, 7.462], [-2.733, 4.092, 7.462], [-5.516, 6.981, 7.462], [-0.019, 1.202, 7.462], [-0.019, 6.981, 7.462], [-3.573, 6.176, 7.88], [-9.07, 6.176, 7.88], [1.924, 6.176, 7.88], [-4.676, 9.066, 7.88], [0.821, 3.287, 7.88], [-4.676, 3.287, 7.88], [-0.824, 7.212, 9.427], [-6.321, 7.212, 9.427], [-0.824, 1.434, 9.427], [-7.424, 4.324, 9.427], [3.571, 4.324, 9.427], [-1.926, 4.324, 9.427], [-5.497, 9.282, 9.801], [0.0, 3.504, 9.801], [-5.497, 3.504, 9.801], [-2.75, 6.393, 9.801], [-8.248, 6.393, 9.801], [2.747, 6.393, 9.801], [-3.868, 7.982, 10.639], [1.629, 2.204, 10.639], [-3.868, 2.204, 10.639], [-4.378, 10.871, 10.639], [1.12, 5.093, 10.639], [-4.378, 5.093, 10.639], [-5.502, 6.677, 11.476], [0.004, 0.908, 11.474], [0.001, 6.68, 11.485], [-2.743, 9.568, 11.48], [2.762, 3.788, 11.468], [-2.749, 3.792, 11.486], [-0.812, 8.74, 11.82], [-6.304, 8.743, 11.806], [-0.816, 2.98, 11.802], [-1.931, 5.859, 11.818], [-7.432, 5.855, 11.81], [3.579, 5.862, 11.793], [-3.54, 9.805, 13.456], [1.974, 4.055, 13.42], [-3.542, 4.002, 13.471], [-4.682, 6.891, 13.433], [0.807, 1.172, 13.429], [0.832, 6.93, 13.466], [-2.762, 6.105, 13.764], [-8.273, 6.125, 13.745], [2.785, 6.115, 13.733], [-5.457, 8.976, 13.748], [0.043, 3.249, 13.726], [-5.468, 3.205, 13.764], [-6.623, 4.786, 14.548], [4.438, 4.809, 14.557], [-1.122, 4.826, 14.546], [-1.596, 7.678, 14.603], [-7.096, 7.697, 14.536], [-1.601, 1.948, 14.541], [-2.688, 9.308, 15.475], [2.844, 3.531, 15.457], [-2.649, 3.526, 15.511], [-5.568, 6.383, 15.479], [-0.047, 0.681, 15.488], [0.009, 6.37, 15.464], [-9.064, 5.681, 15.789], [2.067, 5.61, 15.772], [-3.617, 5.49, 15.82], [-4.626, 8.38, 15.784], [0.842, 2.806, 15.757], [-4.7, 2.663, 15.987], [-5.581, 10.356, 17.882], [-3.649, 12.22, 17.79], [-6.34, 13.039, 17.936], [-8.903, 13.779, 17.854], [-11.384, 14.594, 17.763], [-2.923, 9.628, 18.04], [-1.888, 14.227, 17.916], [-4.514, 14.865, 17.796], [-7.007, 15.756, 17.93], [-9.567, 16.643, 17.839], [-1.136, 11.533, 17.919], [-8.205, 11.176, 17.746], [-10.739, 11.864, 18.03], [-7.742, 18.475, 17.895], [0.682, 13.585, 17.819], [-4.502, 9.231, 20.073], [-2.652, 11.171, 20.087], [-5.228, 11.894, 20.025], [-7.84, 12.656, 20.011], [-10.366, 13.448, 20.078], [-12.88, 14.19, 20.037], [-0.804, 13.061, 20.037], [-3.405, 13.793, 19.997], [-5.97, 14.571, 20.048], [-8.532, 15.352, 20.026], [-11.061, 16.131, 20.003], [-7.086, 10.004, 20.006], [-4.12, 16.436, 20.025], [-6.714, 17.295, 20.091], [-9.277, 18.094, 20.022], [-3.433, 8.043, 22.176], [-1.6, 9.969, 22.176], [-4.166, 10.739, 22.176], [-6.731, 11.51, 22.176], [-9.296, 12.28, 22.176], [-11.862, 13.051, 22.176], [0.232, 11.895, 22.176], [-2.333, 12.665, 22.176], [-4.899, 13.436, 22.176], [-7.464, 14.206, 22.176], [-10.029, 14.977, 22.176], [-0.501, 14.592, 22.176], [-3.066, 15.362, 22.176], [-5.632, 16.132, 22.176], [-8.197, 16.903, 22.176], [-5.632, 10.354, 24.363], [-3.799, 12.28, 24.363], [-6.364, 13.051, 24.363], [-8.93, 13.821, 24.363], [-11.495, 14.592, 24.363], [-3.066, 9.584, 24.363], [-1.967, 14.206, 24.363], [-4.532, 14.977, 24.363], [-7.098, 15.747, 24.363], [-9.663, 16.518, 24.363], [-1.234, 11.51, 24.363], [-8.197, 11.125, 24.363], [-10.762, 11.895, 24.363], [-7.83, 18.444, 24.363], [0.599, 13.436, 24.363]]}, "notes_on_the_results": {"warnings": ["The ceramic's top, from which the height is taken, is at its highest O, and 0.22 Å above the bare face's. Of the atoms in its outer 1 Å, 1 of 6 O has risen by 0.22 Å and 1 of 6 In has risen by 0.11 Å. The rest have kept their heights within 0.1 Å."]}, "run_times": ["search of a film's placings with PET-MAD (150 atoms): 110 s on 16 vCPUs (AMD EPYC).", "r²SCAN+rVV10 relaxation of a slab, 5 runs (60 to 150 atoms): 35 to 307 s each on 16 vCPUs (AMD EPYC).", "r²SCAN+rVV10 levels of a slab (150 atoms): 89 s on 16 vCPUs (AMD EPYC)."]}